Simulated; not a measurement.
{"formula": "CdIBr2", "space_group": "P-1", "property": "refractive index and optical absorption", "method": {"name": "r²SCAN+rVV10 by independent particles, moved to HSE06's gap, without excitons, local fields, phonons or spin–orbit coupling", "program": "dft", "known_error": "In our tests on 54 crystals with direct gaps over 1.2 eV, it missed the refractive index measured below the gap by 3% on average, while Abbe numbers were about a quarter too high, and absorption near the edge was often only half the measured."}, "notes": ["Local fields would lower the index and the absorption most for light polarised perpendicular to its layers. In our tests on four layered semiconductors, that index less the one within the layers was 0.2 to 0.6 too high, so a large birefringence may be half the real one, and a small one many times too small or of the wrong sign. If p, d or f levels of I form a band edge, spin–orbit coupling mixes them, which can brighten a weak or forbidden transition, though not one that parity forbids, and can shrink the spread between polarisations.", "The onsets share the error of HSE06's gap. In our tests on 31 oxides and halides of Zn, Cd, Ga, In, Ge, Sn or Sb, HSE06's gap was nearly always narrower than the measured one, by 0.55 eV on average.", "Coordinates of k are in the reciprocal axes of the conventional cell."], "caution": "Some of these results are doubtful; see the notes after them.", "values": {"refractive_index_at_long_wavelengths": 1.99, "electronic_permittivity": 3.97, "refractive_index_at_589_nm": 2.06, "refractive_index_at_589_nm_by_polarisation": {"at 28° from a": 1.92, "at 13° from c": 1.94, "at 23° from b": 2.29}, "birefringence_at_long_wavelengths": 0.274, "birefringence_at_589_nm": 0.378, "abbe_number": null, "onset_of_direct_absorption_at_1_per_μm_eV": 1.85, "onset_above_band_gap_eV": 0.04, "onset_of_direct_absorption_at_10_per_μm_eV": 4.62, "direct_absorption_at_589_nm_per_μm": 1.5, "efficiency_of_an_ideal_solar_cell_0.5_μm_thick_by_direct_absorption_percent": 21.8}, "structure": {"cell": {"a": 4.072, "b": 6.729, "c": 10.227, "alpha": 97.69, "beta": 95.62, "gamma": 90.03}, "sites": [["Cd", "2i", 0.2484, 0.2499, 0.001], ["I", "2i", 0.1089, 0.8159, 0.515], ["Br", "2i", 0.214, 0.5513, 0.8433], ["Br", "2i", 0.2899, 0.9451, 0.1545]], "relaxed_in": "r²SCAN+rVV10", "starting_structure": "a calculated one from the Alexandria database"}, "ground_state": {"method": "r²SCAN+rVV10", "program": "dft", "energy_above_hull_meV_per_atom": 60, "magnetic_order": "none"}, "notes_on_the_results": {"notes": ["Every transition is moved up by 0.76 eV, which makes the least direct gap 1.84 eV, as in HSE06. The band gap in HSE06 is 1.81 eV, and without phonons nothing is absorbed between the two.", "The transition across r²SCAN+rVV10's least direct gap, at the zone-boundary point k = (0, 0.5, 0), is weak: its Kane energy 2|p|²/m is 0.11 eV, as a mean over polarisations. No transition at that point up to 3.0 eV higher has a mean Kane energy of 1 eV.", "Some polarisation reaches 1 per μm at 1.84 eV, and at 3.79 eV all of them do, a spread of 1.96 eV. The first polarisation lies at 29° from b and the last at 49° from c, 85° apart.", "Up to 9 eV, the mean ε₂, smoothed by 0.1 eV, has 5 peaks, of which the lowest in energy and the most prominent are 0.69 at 3.0 eV, 3.9 at 5.9 eV, 6.0 at 6.6 eV and 6.4 at 7.8 eV.", "Light of 589 nm lies above the direct gap, so the index there is the real part of a complex one, which we haven't tested and which can change fast with the wavelength. The mean index doesn't rise from 656 nm to 486, where it is 2.12 and 2.07, so it has no Abbe number.", "Sunlight (AM1.5G) offers 19.3 mA/cm² above the band gap of 1.81 eV, of which a film 500 nm thick on a mirror, with no reflection at its front, absorbs 15.7. With only the radiative loss of a perfect absorber with that gap, a film's efficiency would be 21.8%.", "Spin–orbit coupling, which is left out, narrows the least direct gap by 0.14 eV, and may move the onsets by as much.", "The remaining notes are on the crystal's structure and ground state.", "At its size, the gap in r²SCAN+rVV10 is typically 20 to 40% too narrow, by our tests, and can be under half the real one."]}, "run_times": {"this_property": ["HSE06 single point (8 atoms, 64 k-points): 25 s on 32 vCPUs (Intel Xeon).", "r²SCAN+rVV10 single point with independent-particle optics (8 atoms, 72 k-points, 99 bands, k·p interpolation between the k-points): 1.9 min on 4 vCPUs (Intel Xeon).", "r²SCAN+rVV10 single point with independent-particle optics (8 atoms, 72 k-points, 1 k-point for the optics, 14 empty bands): 63 s on 4 vCPUs (Intel Xeon).", "Together these used 25 vCPU-minutes."]}}